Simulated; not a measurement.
{"formula": "Ti5Ta4Nb2", "space_group": "P-1", "property": "plasma frequency and Fermi velocity", "method": {"name": "r²SCAN", "program": "The DFT code and BoltzTraP2 26.3.1", "known_error": "In our tests on 28 metals, its plasma frequencies missed the measured ones by 13% in the median and were mostly too high, most of all in the magnets Fe and FeSn, at 1.7 and 2.6 times the measured."}, "notes": ["BoltzTraP2 interpolated the bands from 13402 irreducible k-points. The sums over the Fermi surface are at 300 K, without spin–orbit coupling. The plasma frequency is Drude's, unscreened. All electrons are taken to have one mean free path λ, which isn't calculated. Correlations that make electrons heavier are left out.", "These are the figures of the magnetic order that is given, and can change much with that order.", "The remaining notes are on the crystal's structure and ground state.", "r²SCAN can give a metal moments that are too large, or that the real one lacks, and can choose the wrong order."], "caution": "The crystal's structure or ground state is in some doubt; see the notes after the results.", "values": {"plasma_frequency_eV": 3.54, "rms_fermi_velocity_1e5_m_per_s": 2.47, "resistivity_times_mean_free_path_1e-16_ohm_m2": 10.6, "lowest_plasma_frequency_eV": 3.41, "highest_plasma_frequency_eV": 3.68, "resistivity_times_mean_free_path_along_best_axis_1e-16_ohm_m2": 9.86, "resistivity_times_mean_free_path_along_worst_axis_1e-16_ohm_m2": 11.4, "spin_polarisation_of_current_percent": -3}, "structure": {"cell": {"a": 2.809, "b": 7.184, "c": 9.787, "alpha": 92.32, "beta": 95.69, "gamma": 96.99}, "sites": [["Ti", "1a", 0, 0, 0], ["Ti", "2i", -0.0018, 0.8137, 0.4513], ["Ti", "2i", 0.4618, 0.0931, 0.2792], ["Ta", "2i", 0.1995, 0.6362, 0.9085], ["Ta", "2i", 0.2727, 0.4589, 0.3629], ["Nb", "2i", 0.3837, 0.2707, 0.8211]], "relaxed_in": "r²SCAN", "starting_structure": "a calculated one from the Alexandria database"}, "ground_state": {"method": "r²SCAN", "program": "dft", "energy_above_hull_meV_per_atom": 58, "magnetic_order": "ferrimagnetic", "kind_of_order_is_decided_in_this_method": false}, "notes_on_the_results": {"notes": ["The plasma frequency is 3.68 eV at 22° from the normal to the bc plane, 3.54 at 15° from [1−10] and 3.41 at 18° from the normal to the ab plane, with a root mean square of 3.54.", "The resistivity times λ is 9.86 × 10⁻¹⁶ Ω m² at 35° from the normal to the bc plane, 10.6 at 9° from [1−10] and 11.4 at 14° from the normal to the ab plane, with a harmonic mean of 10.6.", "The mean plasma frequency is 2.46 eV for the majority spin and 2.55 eV for the minority spin, which add in squares. In these sums the two spins have 0.72 and 0.68 states per eV and atom, with root-mean-square velocities of 2.40 and 2.53 × 10⁵ m/s. With one relaxation time, the current's spin polarisation is 3%, in favour of the minority spin.", "The remaining notes are on the crystal's structure and ground state.", "The magnetic order is undecided, since the lowest states are too close to rank with confidence."]}, "run_times": {"this_property": ["r²SCAN single point with band energies, 36 runs (11 atoms, 576 k-points, spin-polarised): from 53 s (bands at 205 k-points) to 2.0 min (bands at 671 k-points) on 16 vCPUs (AMD EPYC), summing to 52 min.", "BoltzTraP2, band interpolation and Boltzmann transport, 3 runs (11 atoms, 24 bands): from 6 s (205 irreducible k-points) to 16 s (1,586 irreducible k-points) on 4 vCPUs (AMD EPYC), summing to 28 s.", "BoltzTraP2, band interpolation and Boltzmann transport, 2 runs (11 atoms, 24 bands): 88 s (4,607 irreducible k-points) and 9.6 min (13,402 irreducible k-points) on 32 vCPUs.", "Together these used 20 vCPU-hours."]}}